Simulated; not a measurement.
{"formula": "V5As3", "space_group": "Pnma", "property": "Bader charges", "method": {"name": "r²SCAN, with Bader's analysis of the density", "program": "our DFT code", "known_error": "In our tests on over 100 crystals, our DFT code's and VASP's mean charges of an element differed by 0.01 e in the median, and by about 0.3 e at most, in perchlorates, where our DFT code's match a calculation with all the electrons."}, "notes": ["Sites are numbered by element in the order of the structure's list, and are given only where an element's atoms differ by 0.05 e or more.", "A Bader charge is not an oxidation state: in a salt it's usually smaller, and in an alloy it also counts how the atoms share the space.", "Our own script averages the atoms' charges, and gives any maximum of the density on a bond between two like atoms of a non-metal or metalloid to those atoms.", "Electrons between the atoms, as in an electride, count as an atom's unless the density has a maximum there.", "The remaining notes are on the crystal's structure and ground state.", "r²SCAN can give a metal moments that are too large, or that the real one lacks, and can choose the wrong order.", "r²SCAN's large moments on V made several metals' volumes over 5% too large in our tests."], "caution": "The crystal's structure or ground state is in some doubt; see the notes after the results.", "values": {"mean_charges_e": {"V": 0.87, "As": -1.45}, "charges_of_unlike_sites_e": {"V1": 0.78, "V2": 0.97, "V3": 0.88, "V4": 0.86, "As1": -1.51, "As2": -1.42}, "mean_basin_volumes_Å3": {"V": 11.4, "As": 21.1}}, "structure": {"cell": {"a": 9.552, "b": 7.669, "c": 6.559}, "sites": [["V", "4c", 0.0118, 0.25, 0.0358], ["V", "4c", 0.2497, 0.25, 0.2935], ["V", "4c", 0.2834, 0.25, 0.8487], ["V", "8d", 0.0723, 0.054, 0.7085], ["As", "4c", 0.4933, 0.25, 0.0776], ["As", "8d", 0.1712, 0.5171, 0.0726]], "relaxed_in": "r²SCAN", "starting_structure": "a calculated one from the Materials Project"}, "ground_state": {"method": "r²SCAN", "program": "our DFT code", "energy_above_hull_meV_per_atom": 25, "magnetic_order": "antiferromagnetic"}, "notes_on_the_results": {"notes": ["The remaining notes are on the crystal's structure and ground state.", "Learned potentials relaxed some other structures of this formula and put them higher, and DFT didn't calculate them, so one may still be lower.", "A non-collinear magnetic order, of which none was calculated, is likely to be lower.", "In its magnetic order, a distortion shifts atoms by up to 0.07 Å, which is averaged out in the structure that is given."]}, "run_times": {"this_property": ["Our DFT code, r²SCAN single point with Bader charges (64 atoms, 96 k-points, spin-polarised): 16 min on 16 vCPUs (AMD EPYC)."]}}